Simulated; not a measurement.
{"title": "Sc dissolved in W₂C", "series": ["Guests in W₂C, on the W site", "Sc in conducting carbides, on a metal's site"], "method": "Plane-wave PAW DFT in our DFT code, in a neutral periodic cell of the ideal crystal, of fixed size, at 0 K, with no zero-point energy or spin–orbit coupling. The learned potential PET-OMat-S 1.0 proposed starting structures, and gives none of the values. r²SCAN relaxed them with quicker settings: a 2×2×2 k-mesh, a smearing of 0.2 eV, coarser grids, larger cores for a host's late metals, and plane waves that fade out around 390 eV. r²SCAN's energies are single points at those structures, on a 6×6×6 mesh (interpolated from a coarser one) with that cutoff at 390 eV and a search for lower electronic and magnetic states, and are extrapolated from a smearing of 0.1 eV to none. PBEsol, RPBE and optB86b-vdW gave single points on the coarse mesh, with spin only where r²SCAN has moments and with those structures stretched to each one's own lattice, and take r²SCAN's correction for the mesh.", "definitions": "A solution energy is that of putting one guest atom in the crystal, and is positive where that costs energy. The guest comes from hexagonal close-packed Sc. A removed host atom goes to a reservoir at either of two limits. Each is where the host meets that pure element (body-centred cubic W; diamond) or, if that comes first, where the other element's vacancies cost nothing. Each method has its own limits, which are named as in r²SCAN. These are outer bounds, which ignore antisites, the host's other compounds and any that the guest would form. A relaxation volume is by how much the defect would swell the crystal at a fixed shape (which the bulk modulus also assumes), from the cell's pressure. The strain energy is roughly what that swelling would take off the solution energy, and hasn't been taken off. A route's highest saddle includes the making of any vacancy, and so is its activation energy in equilibrium, along its easiest direction. Routes and sites that aren't listed aren't compared, and may be lower.", "known_errors": "These solution energies haven't been checked against measurements. In compounds, activation energies were on average 51% off the measured ones, and 9 of 10 were too high. That misses our mark for the values. In tests, a final mesh 1.6 times as dense moved 9 solution energies by 0.03 eV on average (0.9% of their size, and 0.06 eV at most). Cells of twice the size moved 15 solution energies by 0.05 eV on average (1.4% of their size, and 0.19 eV at most). VASP in our DFT code's place moved 9 solution energies by 0.01 eV on average (0.3% of their size, and 0.03 eV at most).", "host": {"name": "W₂C", "structure": "ε-Fe₂N type, a hexagonal metal with half its octahedral holes filled", "space_group": "P-31m (162)", "r²SCAN lattice constants, Å": [5.226, 5.226, 4.745], "r²SCAN bulk modulus, GPa": 352, "supercell": "108 sites, at least 11.48 Å from their images", "formation energy, eV per atom": {"r²SCAN": -0.03, "PBEsol": -0.08, "RPBE": -0.05, "optB86b-vdW": -0.07}, "r²SCAN mean Bader charges, e": {"W": 0.89, "C": -1.78}, "r²SCAN chemical potentials, in eV from the pure elements'": {"W-rich": {"W": 0.0, "C": -0.08}, "C-rich": {"W": -0.04, "C": 0.0}}}, "sites": {"on the W site": {"solution energy, eV": {"against pure W": {"r²SCAN": -1.69, "PBEsol": -1.46, "RPBE": -1.4, "optB86b-vdW": -1.56}, "W-rich": {"r²SCAN": -1.69, "PBEsol": -1.48, "RPBE": -1.43, "optB86b-vdW": -1.58}, "C-rich": {"r²SCAN": -1.73, "PBEsol": -1.58, "RPBE": -1.48, "optB86b-vdW": -1.66}}, "agreement": "r²SCAN, PBEsol, RPBE and optB86b-vdW put its value against pure W from -1.69 to -1.40 eV, a spread of 17% of r²SCAN's value.", "in r²SCAN": {"guest's nearest atoms' distances, Å": {"C": [2.16, 2.18, 2.18]}, "guest's Bader charge, e": 1.55, "guest's Bader volume, Å³": 9.1, "guest's moment, μB": 0.0, "relaxation volume, Å³": 3.0, "those distances in the perfect crystal, Å": {"C": [2.1, 2.12, 2.12]}, "guest's distance from the site, Å": 0.04, "largest move of a host atom, Å": 0.08, "strain energy of the fixed cell, eV": 0.01, "atoms around the guest (x y z from it, Å)": "C -0.91 -1.57 1.18; C 1.78 -0.01 -1.26; C -0.90 1.54 -1.26; W 0.84 -1.54 2.33; W -1.75 -0.04 2.33; W 0.89 1.55 2.37; W 0.87 1.51 -2.42; W 2.63 1.49 -0.04; W -0.03 3.03 -0.04; W 0.92 -1.50 -2.48; W -1.76 0.04 -2.48; W 2.65 -1.53 -0.07; W -2.65 1.53 -0.07; W 0.01 -3.08 0.01; W -2.67 -1.53 0.01"}}}, "compared": {"W-rich": {"each route's highest saddle over the guest on its lowest site, eV": {"by W vacancies": {"r²SCAN": 4.53, "PBEsol": 5.08, "RPBE": 4.44, "optB86b-vdW": 4.74}}}, "C-rich": {"each route's highest saddle over the guest on its lowest site, eV": {"by W vacancies": {"r²SCAN": 4.49, "PBEsol": 4.97, "RPBE": 4.39, "optB86b-vdW": 4.66}}}}, "run_times": ["r²SCAN relaxation of the perfect supercell, in our DFT code (108 atoms): 67 s on 16 vCPUs (AMD EPYC).", "r²SCAN single points at the full cutoff, on the fine mesh with a search for lower electronic states, and on the coarse mesh, in our DFT code (108 atoms): 390 s on 32 vCPUs (AMD EPYC).", "single points in PBEsol, RPBE, optB86b-vdW, in our DFT code (108 atoms): 149 s on 8 vCPUs (AMD EPYC).", "relaxations of a reference crystal or molecule in each functional, in our DFT code, 8 runs (1 to 9 atoms): 4 to 70 s each on 8 vCPUs (AMD EPYC).", "a search for single sites' forms with the learned potential PET-OMat-S 1.0, which only proposes structures (108 atoms): 60 s on 4 vCPUs (AMD EPYC).", "r²SCAN relaxations of one site, in our DFT code (108 atoms): 97 s on 8 vCPUs (AMD EPYC 9755).", "r²SCAN single points at the full cutoff, on the fine mesh with a search for lower electronic states, and on the coarse mesh, in our DFT code (108 atoms): 27 s on one H100.", "single points in PBEsol, RPBE, optB86b-vdW, in our DFT code (108 atoms): 14 s on one H100."]}